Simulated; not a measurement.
{"formula": "Sc4CP", "space_group": "C2/c", "property": "magnetic ordering temperature, exchange couplings and magnons", "method": {"name": "r²SCAN linear response, with a classical Monte Carlo", "program": "The DFT code and UppASD 6.0.2"}, "notes": ["The spins are turned slightly, with all the electrons free to relax, and the energy is mapped on E = −Σ J e·e over pairs of unit vectors, so a positive J favours parallel spins.", "The response is on a k-mesh of 384 points, with 132 empty bands and a smearing of 0.1 eV.", "The model leaves out anisotropy, which can hold a collinear order against a small gain.", "The Curie–Weiss temperature is much rougher than an ordering temperature, and can have the wrong sign where couplings compete.", "A coupling's neighbours are the number of such pairs that an atom of its first site has, on average.", "An element's sites are numbered as they come in the structure."], "caution": "Some of these results are doubtful; see the notes after them.", "values": {"curie_temperature_K": null, "mean_field_temperature_K": null, "curie_weiss_temperature_K": 58, "model_keeps_the_order": false, "magnon_bandwidth_meV": null, "mean_spins_with_what_they_induce_μB": {"Sc1": 0.37}, "chief_couplings": [{"pair": "Sc1–Sc1", "distance_Å": 3.02, "neighbours": 1, "J_meV": 7.11}, {"pair": "Sc1–Sc1", "distance_Å": 3.37, "neighbours": 1, "J_meV": 4.89}, {"pair": "Sc1–Sc1", "distance_Å": 3.46, "neighbours": 2, "J_meV": 1.5}, {"pair": "Sc1–Sc1", "distance_Å": 3.48, "neighbours": 1, "J_meV": -1.19}, {"pair": "Sc1–Sc1", "distance_Å": 4.18, "neighbours": 1, "J_meV": -0.28}, {"pair": "Sc1–Sc1", "distance_Å": 4.56, "neighbours": 1, "J_meV": -0.88}, {"pair": "Sc1–Sc1", "distance_Å": 5.55, "neighbours": 1, "J_meV": -2.84}, {"pair": "Sc1–Sc1", "distance_Å": 7.88, "neighbours": 2, "J_meV": 0.62}, {"pair": "Sc1–Sc1", "distance_Å": 8.16, "neighbours": 1, "J_meV": 0.76}]}, "structure": {"cell": {"a": 7.173, "b": 13.393, "c": 5.941, "beta": 124.91}, "sites": [["Sc", "8f", 0.1934, 0.1911, 0.2163], ["Sc", "8f", 0.2259, 0.0537, 0.7187], ["C", "4e", 0, 0.0645, 0.25], ["P", "4e", 0, 0.5837, 0.25]], "relaxed_in": "r²SCAN", "starting_structure": "a calculated one from the Alexandria database"}, "ground_state": {"method": "r²SCAN", "program": "dft", "energy_above_hull_meV_per_atom": 90, "magnetic_order": "ferromagnetic", "kind_of_order_is_decided_in_this_method": false}, "notes_on_the_results": {"notes": ["No d or f shell in it has a moment of over 0.25 μB, so the model takes the atoms with the largest moments for its spins. Such moments needn't act as rigid spins, so its temperatures may be far off.", "In this calculation it is a metal.", "All of one atom's couplings add up to: Sc1 +14.9 meV. The model fades them out between 7 and 14 Å, and each sum is of the faded ones, though the chief couplings are given whole. Couplings that aren't listed change these sums markedly.", "Cooled in UppASD, the model ends in a spiral with a period of about 9.6 Å, 1.6 meV per spin below this order. That gain is 17.6% of the cooled state's energy. In that state the Sc1–Sc1 pairs at 3.48 Å that are parallel in this order have a mean cosine of −0.65, and the Sc1–Sc1 pairs at 7.17 Å that are parallel in this order have a mean cosine of −1.00.", "In a classical Monte Carlo (UppASD) the cooled state orders at 37 K, against 70 K in mean field. Since that state isn't the collinear order that was calculated, neither of its temperatures is given as a value. Couplings from small turns may not hold so far from the calculated order, so they suggest only that turning some spins would lower it. Moments this small change their size as they turn, which the model leaves out, so the temperatures may be wrong by a factor of two or more.", "The remaining notes are on the crystal's structure and ground state.", "The magnetic order is undecided, since the lowest states are too close to rank with confidence. DFT often gives a metal weak moments that the real one lacks, so this one's may not be real."]}, "run_times": {"this_property": ["r²SCAN single point (12 atoms, 60 k-points, spin-polarised, light settings): 26 s on 4 vCPUs (Intel Xeon).", "r²SCAN single point with exchange couplings (12 atoms, 384 k-points, spin-polarised): 2.1 h on 16 vCPUs (Intel Xeon).", "UppASD, classical Heisenberg Monte Carlo temperature scan with the model's ground state (4 spins and 380 couplings per cell, supercells of some thousands of spins): 37 s on 16 vCPUs (AMD EPYC).", "Together these used 33 vCPU-hours."]}}